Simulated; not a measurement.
{"formula": "YbB4O7", "space_group": "Pmn2_1", "property": "electric field gradients and quadrupole couplings", "method": {"name": "r²SCAN", "program": "dft", "known_error": "In our tests on 74 crystals, 83 quadrupole couplings of various elements lay typically 10% from the measured ones, and within 25% four times in five, though small ones can be far off."}, "notes": ["The gradients are for atoms at rest. Vzz is the tensor's principal value of largest size. A coupling is the size of eQVzz/h, for the isotope's tabulated quadrupole moment Q (Stone, IAEA, INDC(NDS)-0833, 2021). A site's number counts its element's sites in the structure's order.", "Spin–orbit coupling is left out, which can move the gradients at and beside Yb. In our tests it moved some heavy elements' by next to nothing, and Bi's in Bi₂Se₃ by over half.", "The remaining notes are on the crystal's structure and ground state.", "r²SCAN binds trivalent Yb too weakly, by about 0.6 eV for each Yb atom beyond its usual error, and divalent YbCl₂ by 0.4, in our tests against measurement.", "r²SCAN puts ytterbium's filled 4f states too high, so the real gap may be much wider than r²SCAN's.", "With spin–orbit coupling a gap in r²SCAN is usually too narrow, so it needn't be nearer the real one than the gap without."], "values": {"sites": {"Yb": {"Vzz_1e21_V_per_m2": 7.46, "asymmetry": 0.78}, "B1": {"Vzz_1e21_V_per_m2": 0.87, "asymmetry": 0.29, "Vzz_axis": "towards a neighbouring O", "isotope": "11B", "quadrupole_coupling_size_MHz": 0.852, "highest_NQR_line_MHz": 0.432}, "B2": {"Vzz_1e21_V_per_m2": -0.92, "asymmetry": 0.79, "Vzz_axis": "at 28° to its shortest bond (to O)", "isotope": "11B", "quadrupole_coupling_size_MHz": 0.903, "highest_NQR_line_MHz": 0.496}, "O1": {"Vzz_1e21_V_per_m2": 10.0, "asymmetry": 0.76, "isotope": "17O", "quadrupole_coupling_size_MHz": 6.21, "highest_NQR_line_MHz": 1.71}, "O2": {"Vzz_1e21_V_per_m2": 9.14, "asymmetry": 0.51, "isotope": "17O", "quadrupole_coupling_size_MHz": 5.66, "highest_NQR_line_MHz": 1.62}, "O3": {"Vzz_1e21_V_per_m2": 9.09, "asymmetry": 0.51, "isotope": "17O", "quadrupole_coupling_size_MHz": 5.62, "highest_NQR_line_MHz": 1.61}, "O4": {"Vzz_1e21_V_per_m2": -11.6, "asymmetry": 0.15, "isotope": "17O", "quadrupole_coupling_size_MHz": 7.16, "highest_NQR_line_MHz": 2.14}}}, "structure": {"cell": {"a": 10.601, "b": 4.377, "c": 4.199}, "sites": [["Yb", "2a", 0, 0.2024, 0], ["B", "4b", 0.1207, 0.6734, 0.4838], ["B", "4b", 0.2492, 0.822, 0.0067], ["O", "2a", 0, 0.782, 0.5935], ["O", "4b", 0.1339, 0.723, 0.1438], ["O", "4b", 0.1384, 0.353, 0.56], ["O", "4b", 0.2248, 0.8636, 0.6478]], "relaxed_in": "r²SCAN", "starting_structure": "a calculated one from the Alexandria database"}, "ground_state": {"method": "r²SCAN", "program": "dft", "energy_above_hull_meV_per_atom": 0, "magnetic_order": "none"}, "notes_on_the_results": {"notes": ["By Löwdin's projections, B1's p orbital along the axis of Vzz holds 0.57 electrons, and the two across it 0.60 each on average; B2's p orbital along the axis of Vzz holds 0.62 electrons, and the two across it 0.57 each on average. These counts move charge from anions to cations, so they compare only between sites with like neighbours, and to about 0.03 electron. In our tests an imbalance of under 0.2 electron followed the gradient poorly."]}, "run_times": {"this_property": ["r²SCAN single point with electric field gradients (24 atoms, 196 k-points): 67 s on 4 vCPUs (Intel Xeon).", "r²SCAN single point (24 atoms, 196 k-points): 73 s on 4 vCPUs (Intel Xeon).", "Together these used 9.3 vCPU-minutes."]}}